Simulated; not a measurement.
{"step": "Ni(CH2CHCH2)(Cp)* → Ni(CH2CCH2)(Cp)* + H*", "covered_by": "I*, 6 in the cell, or 5.2 a nm²", "abbreviations": {"Cp": "cyclopentadienyl, C5H5"}, "face": "NiSi₂(111)", "about": "Part of a network of reactions for the thermal atomic layer deposition of NiSi2 on itself. The slab was cut from the crystal at rev-vdW-DF2's lattice (a = 5.437 Å), and is 10.9 Å thick, with its lowest 50% of atoms held and Si outermost. In rev-vdW-DF2 it had the lowest surface energy of 18 endings of 9 low-index faces that aren't polar, each in its smallest cell, at chemical potentials midway between those of the film's equilibria with its two neighbouring solids. In rev-vdW-DF2's tests of this slab with Cl, CO and an adatom, a finer k-mesh than the energies' moved an energy of adsorption by up to 0.02 eV (2.5%), a wider cell (where the site was the same) by 0.009 eV (1.1%), and more held layers by 0.01 eV (1.2%), where the percentages are of those energies' mean size.", "method": "Plane-wave PAW DFT in our DFT code. rev-vdW-DF2 made the structures and vibrations, from starts that learned potentials proposed, and r²SCAN+rVV10, optB88-vdW and RPBE are single points on those structures. optB88-vdW is close kin to rev-vdW-DF2, so their agreement shows little. RPBE has no dispersion, so it binds large fragments too weakly, to the slab and to each other. A star marks what is adsorbed. Energies are electronic, with no zero-point energy unless they say so. PET-MAD ran with D3 dispersion. The slab is Ni36Si72, with its lowest 54 atoms held, in a cell of 1.15 nm² by 30 Å, with a dipole correction. Its k-mesh is 2×2 shifted for structures and 3×3 shifted for energies, which are extrapolated from a Gaussian smearing of 0.2 eV. Each energy had a search for lower electronic states. rev-vdW-DF2's also tested for a magnet, and the other methods have spin only where it found one. In a bond or a structure the slab's atoms are marked (s) and the layer's (l), and z is from the slab's highest atom under the layer alone. Atoms count as bonded within 1.22 times the sum of their covalent radii plus 0.1 Å, and hollows of different stacking aren't told apart. Wavenumbers are with the slab held still, so by the reduced mass the stretch of a bond to one of its atoms is too low, by up to about half where that atom is much the lighter. The layer is held still too, so the stretch of a heavy atom's bond to one of its light atoms can be several times too low. The layer's copies are spectators, and whatever the equation names is added to them. Every structure has that same count, which stay whole on the slab but are arranged anew, and its energy is taken against the layer alone, as its own search arranged it, which needn't be the lowest way. What is added can squeeze the spectators into the rest of a small cell, which can cost more than on a wide face at this coverage. Only a metal atom that is added, bare or in a complex, may bond to spectators, and not if one of its ligands is their like. Any other bond to one counts as another species, and so as another step. Whether such a layer would form, or last at a process's temperature, isn't tested here. Each reactant and product is at its lowest found, in a cell of its own with the whole layer. But Ni(CH2CHCH2)(Cp)* was sought by landing the free molecule, so a lower form may lie behind a barrier. A path may pass through such a form, and the values still count from the given one.", "the_layer_alone_in_rev-vdW-DF2": {"copies_by_their_bonds": {"I to 1 Si": 6}}, "search": "The learned potential PET-MAD began 18 scans and 40 guesses with the bonds half made, tried tops in 112 further arrangements of the spectators, and refined the lowest. DFT tried 2 of its lowest paths, and a lower one may exist. Moves between sites, of the spectators too, are taken to be faster than the step.", "known_errors": ["Against 15 barriers of small molecules on Ru, Rh, Ir and NiAl, derived from measurements (three are those of functionals that match molecular beams, one of them RPBE), the mean absolute error was 0.41 eV (46% of the mean size) in rev-vdW-DF2, 0.50 (55%) in r²SCAN+rVV10, 0.35 (39%) in optB88-vdW and 0.16 (18%) in RPBE. On average rev-vdW-DF2 put the 7 from the gas 0.56 eV (77%) too low, the 5 splittings on the surface 0.29 eV (31%) too low and the 3 recombinations 0.28 eV (22%) too high. In rev-vdW-DF2, 29 differences between them of over 0.2 eV (0.87 on average) were 58% off, and 86% had the right sign. So rev-vdW-DF2 missed our pass mark (0.2 eV and 25%, with differences under 50% off and 85% right in sign). RPBE met it. Trends between faces are barely tested. No measured case had a halogen, a precursor or a large ligand, or was on Mo or a silicide.", "In all 26 whole reactions that were checked against tabulated enthalpies (of metal halides, carbonyls and RuO₄), all four methods put the way from the gaseous precursor to the film too far uphill, by a mean 1.6 to 1.9 eV a molecule (47% to 57% of the mean size). Their spread doesn't show this error, and how it's shared among the steps is unknown.", "That check is of clean faces. Among spectators only two values were checked, water's binding among O on Ru and CO's barrier to burning among O on Rh (with 0.44 of a layer, against the measured 0.5), and the mean absolute error was 0.18 eV (20% of the mean size) in rev-vdW-DF2, 0.33 (37%) in r²SCAN+rVV10, 0.18 (21%) in optB88-vdW and 0.27 (30%) in RPBE. These are too few for a pass.", "A lower arrangement may exist. A fragment that is no step's reactant has seldom had such a start.", "Of 161 random states and tops on covered faces, a search twice as long from another seed found one lower by over 0.1 eV for 29 (18%), by 1.12 eV at most, and only a higher one for 25. It found one for 1 of the 2 that had none.", "In 14 random cases with no spin in the narrower cells, VASP's r²SCAN+rVV10 gave the saddles' heights over their two ends within 0.008 eV of this program's on average (1.0% of their mean size), and 0.04 eV at worst."], "outcome": "The top is a saddle that was converged on DFT's forces, with a negative curvature along its mode. DFT relaxations from its two sides gave the structures before and after it. Those could stop at 0.05 eV/Å, so either may be a shelf and no true minimum.", "top_above_the_reactants_eV": {"covered": {"rev-vdW-DF2": 1.07, "r²SCAN+rVV10": 1.0, "optB88-vdW": 1.12, "RPBE": 1.39, "range": "0.39 eV, 34% of their mean size (0.12 eV without RPBE)"}}, "top_above_the_free_molecule_eV": {"covered": {"rev-vdW-DF2": 0.06, "r²SCAN+rVV10": -0.14, "optB88-vdW": -0.06, "RPBE": 1.8, "range": "1.94 eV, 377% of their mean size (0.20 eV without RPBE)", "signs": "differ"}}, "rates": {"about": "By transition-state theory, at kT/h over the highest in free energy of the top and the two sides, with no tunnelling, diffusion or count of equivalent paths. Where two fragments meet, a constant is per site, and is to be multiplied by both coverages. The adsorbate's atoms vibrate harmonically on a rigid slab, with imaginary modes and those under 50 cm⁻¹ raised to that, which understates the entropy of what is loosely bound. They leave out the layer's own vibrations and the entropy of its arrangements. The products apart have no energy here, so no rise to them is counted.", "°C": [200, 300, 400], "forward": {"rev-vdW-DF2_zero_point_change_to_the_top_eV": -0.25, "rev-vdW-DF2_prefactor_over_the_top_at_300_°C_per_s": "5.0e+12", "log10_rate_constant_per_s": {"rev-vdW-DF2": [3.9, 5.5, 6.6], "r²SCAN+rVV10": [4.7, 6.1, 7.2], "optB88-vdW": [3.3, 5.0, 6.2], "RPBE": [0.5, 2.7, 4.2], "range": [4.2, 3.4, 3.0], "range_without_RPBE": [1.4, 1.1, 1.0]}}, "from_the_gas": {"about": "Of an ideal gas that is trapped at every collision, and then either leaves or takes this step, on 15 sites a nm². It assumes a free way to where the path begins, which may be a ready hole in the layer, so the real chance may be orders of magnitude lower.", "collisions_per_site_and_s_at_10_Pa": [6300.0, 5700.0, 5300.0], "log10_chance_per_collision_if_the_way_in_is_free": {"rev-vdW-DF2": [-4.6, -4.7, -4.7], "r²SCAN+rVV10": [-2.4, -2.9, -3.2], "optB88-vdW": [-3.3, -3.6, -3.8], "RPBE": [-23.1, -19.9, -17.7], "range": [20.7, 17.0, 14.5], "range_without_RPBE": [2.2, 1.8, 1.5]}}}, "in_rev-vdW-DF2": {"apart": {"Ni(CH2CHCH2)(Cp)*": "C to 1 Si; Ni to a spectator's I"}, "along_the_path": {"before": {"eV_against_the_top_on_the_structures_mesh": -0.99, "parting_C5–H6_Å": 1.11, "bonded": "C to 1 Si (×2)"}, "top": {"eV_against_the_top_on_the_structures_mesh": 0.0, "parting_C5–H6_Å": 1.82, "bonded": "C to 1 Si (×2); H to 1 Si"}, "after": {"eV_against_the_top_on_the_structures_mesh": -0.23, "parting_C5–H6_Å": 3.02, "bonded": "C to 1 Si (×2); H to 1 Si"}}, "at_the_top": {"bonds_to_the_slab_Å": {"C2–Si(s)": [1.95], "H6–Si(s)": [1.62], "C7–Si(s)": [2.01]}, "own_bonds_Å": {"Ni1–C5": 1.77, "C2–C5": 1.46, "Ni1–C7": 2.21, "C5–C7": 1.47, "Ni1–C10": 2.1, "Ni1–C12": 2.18, "C10–C12": 1.41, "Ni1–C14": 2.17, "C12–C14": 1.43, "Ni1–C16": 2.11, "C14–C16": 1.42, "Ni1–C18": 2.02, "C10–C18": 1.45, "C16–C18": 1.43}, "bader_charge_e": -1.03, "bader_charges_e": {"Ni1": 0.62, "C2": -0.58, "C5": -0.18, "C7": -0.58, "C10": -0.1, "C12": -0.1, "C14": -0.11, "C16": -0.1, "C18": -0.1}, "work_function_eV": {"the_layer_alone": 5.11, "with_it": 4.47}, "wavenumbers_cm-1": "597i 42 51 64 103 105 125 202 248 265 295 310 374 380 456 525 567 573 642 685 717 752 773 782 812 814 829 843 881 887 981 988 1000 1011 1034 1040 1054 1107 1153 1235 1243 1243 1307 1318 1329 1338 1396 1420 2620 2830 2883 2978 3127 3131 3138 3151 3157", "to_the_nearest_spectators_Å": ["H4–I(l) 2.79", "H3–I(l) 2.92", "H9–I(l) 3.15"], "structure_Å": "Ni1 0.00 0.00 3.53; C2 -2.07 1.31 1.81; H3 -2.90 0.75 2.27; H4 -2.08 2.36 2.18; C5 -0.77 0.75 2.13; H6 -0.73 -0.90 1.38; C7 0.54 1.36 1.88; H8 1.39 0.78 2.37; H9 0.57 2.41 2.23; C10 -0.80 -1.63 4.59; H11 -1.29 -2.47 4.11; C12 0.56 -1.55 4.97; H13 1.31 -2.32 4.81; C14 0.80 -0.25 5.53; H15 1.77 0.12 5.87; C16 -0.42 0.47 5.55; H17 -0.57 1.48 5.91; C18 -1.42 -0.36 4.93; H19 -2.46 -0.10 4.77; Si(s) -2.52 1.54 -0.08; Si(s) -0.71 -1.67 -0.05; Si(s) 1.17 1.49 -0.03; I(l) -0.90 4.87 2.48; I(l) -4.15 -1.89 2.43; I(l) 2.96 4.46 2.51"}}, "notes": ["Ni(CH2CHCH2)(Cp)* is bound differently on the clean face (Ni to 1 Si; C to 1 Si), so the two faces' values are of unlike states.", "The clean face's top is no saddle.", "The two faces' tops are bound in unlike ways, so their difference includes a change of path.", "In RPBE the reactant lies above the free molecule at this structure, so barriers and rates from that state mean little there."], "doubts": ["The barrier to getting through the layer from the gas has no estimate here, and may be what limits this step."], "run_times": ["a search for a fragment's layers with the learned potential PET-MAD (119 atoms): 1,634 s on 16 vCPUs (AMD EPYC).", "anneals by molecular dynamics, and relaxations with a learned potential, and not DFT (114 atoms): 97 s on one shared H100.", "relaxations with a learned potential, and not DFT (114 atoms): 1 s on one shared H100.", "rev-vdW-DF2 relaxation of a slab in our DFT code, 4 runs (114 atoms): 87 to 103 s each on 16 vCPUs (AMD EPYC).", "rev-vdW-DF2 single point on a slab in our DFT code, with a search for lower electronic states, 4 runs (114 to 133 atoms): 47 to 1,459 s each on 16 vCPUs (AMD EPYC, Intel Xeon).", "a search for a fragment's poses with the learned potential PET-MAD (127 atoms): 819 s on 16 vCPUs (AMD EPYC).", "a search for a step's saddles with the learned potential PET-MAD, 2 runs (127 to 133 atoms): 3,386 to 3,642 s each on 16 vCPUs (AMD EPYC, Intel Xeon).", "a search for a fragment's poses among spectators with the learned potential PET-MAD (133 atoms): 1,433 s on 16 vCPUs (AMD EPYC).", "rev-vdW-DF2 search for a saddle and its ends in our DFT code, with the learned potential PET-MAD choosing the steps (133 atoms): 1,687 s on 16 vCPUs (Intel Xeon).", "r²SCAN+rVV10 single point on a slab in our DFT code, with a search for lower electronic states, 2 runs (114 to 133 atoms): 243 to 678 s each on 16 vCPUs (AMD EPYC, Intel Xeon).", "optB88-vdW single point on a slab in our DFT code, with a search for lower electronic states, 2 runs (114 to 133 atoms): 95 to 216 s each on 16 vCPUs (AMD EPYC, Intel Xeon).", "RPBE single point on a slab in our DFT code, with a search for lower electronic states, 2 runs (114 to 133 atoms): 74 to 127 s each on 16 vCPUs (AMD EPYC, Intel Xeon).", "rev-vdW-DF2 force constants of an adsorbate by finite differences in our DFT code, 4 runs (133 atoms): 871 to 1,512 s each on 16 vCPUs (Intel Xeon)."]}